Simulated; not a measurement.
{"reaction": "InMe2(O2CH) → InHMe2 + CO2", "what": "β-Hydride elimination from O2CH in (formato)dimethylindium, in the gas", "ligands": {"Me": "methyl", "O2CH": "formato"}, "about": "Each species is calculated as one uncharged molecule in vacuum, in its lowest form found, whatever its form in a real solid, liquid or vapour. Molecules are chosen to fill series, and some have never been made.", "series": ["β-Hydride elimination from O2CH in MMe2(O2CH), in the gas", "β-Hydride elimination from X in InMe2X, in the gas"], "method": {"program": "The DFT code, in Gaussian basis sets, with all electrons and scalar relativity (X2C).", "structures": "Shapes, conformers and spins were searched with the learned potential OrbMol-v2. The lowest few of each spin were then relaxed in PBE0-D3(BJ), which also gave the harmonic vibrations. That used x2c-TZVPPall on C and H, and the energies' basis on other atoms.", "energies": "Single points on those structures, each with a search for lower electronic states, in x2c-TZVPPall (quadruple zeta from K on) with added diffuse functions, and with no counterpoise correction. Open shells are unrestricted, and so is a singlet where that lowers it. Each species has the spin that is lowest in ωB97M-V, which is the main method. ωB97M(2) is a double hybrid.", "CCSD(T)": "On restricted Hartree–Fock orbitals, in x2c-TZVPPall, plus MP2's change on going to x2c-QZVPPall with added diffuse functions. Hf to Hg instead have cc-pwCVTZ-PP and cc-pwCVQZ-PP, with core potentials. The valence is correlated, with any shells just under it, and the rest is frozen. It isn't extrapolated to a complete basis.", "thermal_terms": "An ideal gas at 1 bar, of rigid rotors with PBE0-D3(BJ)'s unscaled harmonic vibrations. The entropy of modes under about 100 cm⁻¹ is damped by Grimme's formula. Only one conformer counts, so entropies and free energies of floppy molecules are rough. All the methods share these terms, and the spin–orbit shift.", "charges_and_bond_orders": "Intrinsic charges and spin populations come from the DFT code's own form of intrinsic atomic orbitals, and bond orders are Wiberg–Mayer indices in similar orbitals.", "spin_orbit_coupling": "Its shift is that of self-consistent two-component PBE0, in a triple-zeta basis with spin–orbit core potentials on heavy atoms. A light degenerate radical has its first-order lowering instead, and a free F, Cl or Br atom has its hydride's shift plus that lowering (an atom's from the DFT code's built-in PBE atom)."}, "check_against_measurements": "This kind of step is unchecked, as the check had no such case. On 16 measured enthalpies of reductive elimination (of H2, CH4, SiH4 or a halogen, mostly from groups 13 and 14), ωB97M-V is off by a mean of 11 kJ/mol (3.7%), and passes the marks that were set beforehand.", "check_of_the_search": "Of 139 random reactions that were searched again, with 2.5 times the effort and other random starts, 0 of 263 species and 2 of 32 saddles came out over 4 kJ/mol lower. The largest fall in a barrier was 41 kJ/mol (13%). The reaction enthalpies moved by a mean of 0.1 kJ/mol (0.04%). That leaves out 1 whose repeat hadn't ended.", "products_less_reactants": {"enthalpy_at_298_K_kJ_per_mol": {"ωB97M-V": 113.6, "PBE0-D3(BJ)": 112.3, "r²SCAN-D4": 115.4, "ωB97M(2)": 112.9, "CCSD(T)": 115.7}, "agreement": "The 5 values agree on its sign. They span 3 kJ/mol, or 3% of ωB97M-V's.", "its_parts_kJ_per_mol": {"ωB97M-V electronic energy": 130.4, "spin–orbit shift": -0.4, "PBE0-D3(BJ) zero-point energy": -18.1, "heating to 298 K": 1.7}, "PBE0-D3(BJ)_entropy_at_298_K_J_per_mol_K": 146, "ωB97M-V_Gibbs_energy_at_1_bar_kJ_per_mol": {"298 K": 70, "500 K": 39, "700 K": 9}, "D3(BJ)_dispersion's_part_of_PBE0's_value_kJ_per_mol": 6.3}, "barrier": {"path": "One step, in the reactant's spin, in which a hydrogen moves from the ligand's β carbon to the centre, through a four-membered ring. No other mechanism was searched, and one may be faster.", "search": "It's the lowest found in 16 tries with the learned potential OrbMol-v2, refined in PBE0-D3(BJ). Only the potential's own saddle, which lies close by, was followed downhill to both sides.", "check_against_measurements": "This reaction counts as unchecked, as the check had too few cases like it. A check on 9 measured activation energies (of β-hydride elimination from alkyls of B, Al and Ga, and of the decay of SiH4, Si2H6 and GeH4) missed its marks, as only 5 gave a saddle in PBE0. With ωB97M-V added for such saddles, 9 of the same cases give one, and ωB97M-V is off by a mean of 10 kJ/mol (6.3%), and most on Si2H6, whose saddle lies under its products. Its changes between like molecules are 83% off, and too few are clear for a verdict.", "from_the_separate_reactants_to_the_saddle_without_tunnelling": {"enthalpy_at_298_K_kJ_per_mol": {"ωB97M-V": 151.1, "PBE0-D3(BJ)": 139.2, "r²SCAN-D4": 132.7, "ωB97M(2)": 153.2, "CCSD(T)": 155.7}, "agreement": "The 5 values agree on its sign. They span 23 kJ/mol, or 15% of ωB97M-V's.", "its_parts_kJ_per_mol": {"ωB97M-V electronic energy": 166.4, "spin–orbit shift": -0.1, "PBE0-D3(BJ) zero-point energy": -15.2, "heating to 298 K": 0.0}, "PBE0-D3(BJ)_entropy_at_298_K_J_per_mol_K": 5, "ωB97M-V_Gibbs_energy_at_1_bar_kJ_per_mol": {"298 K": 150, "500 K": 149, "700 K": 149}, "D3(BJ)_dispersion's_part_of_PBE0's_value_kJ_per_mol": -0.5}, "saddle_in_PBE0-D3(BJ)": {"imaginary_wavenumber_cm⁻¹": 554, "breaking": [{"bond": "C–H", "length_Å": 1.65, "order": 0.27}, {"bond": "In–O", "length_Å": 2.433, "order": 0.22}], "forming": [{"bond": "In–H", "length_Å": 1.859, "order": 0.55}], "moving_hydrogen's_intrinsic_charge_e": -0.19, "centre's_intrinsic_charge_e": 0.94, "atoms_Å": "In 0.000 0.000 0.000; C -0.076 -0.193 2.128; H -0.572 -1.131 2.376; H -0.650 0.629 2.555; H 0.924 -0.188 2.559; C 1.371 0.649 -1.507; H 1.078 1.631 -1.878; H 2.387 0.706 -1.117; H 1.341 -0.060 -2.334; O -0.605 -2.231 -0.759; C -1.692 -1.843 -1.103; O -2.751 -2.011 -1.566; H -1.694 -0.236 -0.730"}}, "rates": {"method": "Transition-state theory for this one path, with no tunnelling or recrossing. It's capped where the step or its reverse would outrun the collisions of hard spheres 5 Å across. It's the forward rate alone, in the high-pressure limit, so a small molecule at a reactor's pressure can be far slower, and a surface far faster. The rates aren't checked against measurements, and an error of 10 kJ/mol changes one 8-fold at 300 °C. The methods share their entropies, whose error can be tenfold too, and isn't in the spread.", "200 °C": {"log10_of_the_rate_per_s": {"ωB97M-V": -3.5, "PBE0-D3(BJ)": -2.2, "r²SCAN-D4": -1.5, "ωB97M(2)": -3.7, "CCSD(T)": -4.0}, "spread_across_methods_in_powers_of_ten": 2.5, "in_ωB97M-V": {"set_by": "the saddle", "ΔH_kJ_per_mol": 151, "log10_of_the_prefactor_of_exp(−ΔH/RT)_per_s": 13.2}}, "300 °C": {"log10_of_the_rate_per_s": {"ωB97M-V": -0.5, "PBE0-D3(BJ)": 0.6, "r²SCAN-D4": 1.2, "ωB97M(2)": -0.7, "CCSD(T)": -0.9}, "spread_across_methods_in_powers_of_ten": 2.1, "in_ωB97M-V": {"set_by": "the saddle", "ΔH_kJ_per_mol": 151, "log10_of_the_prefactor_of_exp(−ΔH/RT)_per_s": 13.3}}, "400 °C": {"log10_of_the_rate_per_s": {"ωB97M-V": 1.6, "PBE0-D3(BJ)": 2.5, "r²SCAN-D4": 3.0, "ωB97M(2)": 1.4, "CCSD(T)": 1.2}, "spread_across_methods_in_powers_of_ten": 1.8, "in_ωB97M-V": {"set_by": "the saddle", "ΔH_kJ_per_mol": 151, "log10_of_the_prefactor_of_exp(−ΔH/RT)_per_s": 13.3}}}, "species": [{"species": "InMe2(O2CH)", "name": "(formato)dimethylindium", "formula": "C3H7InO2", "spin": "singlet", "starts_relaxed": {"by the learned potential": 24, "by DFT, until clearly higher": 1}, "in_PBE0-D3(BJ)": {"bonds_to_the_centre": [{"ligand": "Me", "count": 2, "distances_Å": {"In–C": 2.133}, "bond_order": 0.87, "relaxed_force_constant_N_per_m": 204, "ligand's_intrinsic_charge_e": -0.29}, {"ligand": "O2CH", "count": 1, "binds": "by 2 of its 2 possible donor atoms", "distances_Å": {"In–O": [2.262, 2.263]}, "sum_of_those_bonds'_orders": 0.68, "ligand's_intrinsic_charge_e": -0.54}], "angles_degrees": {"C–In–C": [143], "C–In–O": [106], "O–In–O": [58]}, "centre's_charge_e": {"intrinsic": 1.12, "Bader": 1.43}, "dipole_moment_D": 1.5, "highest_filled_level_eV": -7.76, "orbital_gap_eV": 7.21, "zero_point_energy_kJ_per_mol": 248.8, "entropy_at_298_K_J_per_mol_K": 405, "strongest_harmonic_infrared_bands_[cm⁻¹,km/mol]": [[310, 55], [750, 75], [1415, 104], [1630, 328], [3054, 79]], "atoms_Å": "In 0.000 0.000 0.000; C -0.331 -0.300 2.085; H -1.133 -1.026 2.212; H -0.614 0.635 2.568; H 0.572 -0.678 2.565; C 1.186 1.108 -1.383; H 1.010 2.177 -1.265; H 2.246 0.912 -1.223; H 0.916 0.811 -2.395; O -0.483 -1.968 -1.009; C -1.613 -1.521 -1.324; O -1.987 -0.362 -1.018; H -2.300 -2.168 -1.888"}}, {"species": "InHMe2", "name": "hydridodimethylindium", "formula": "C2H7In", "spin": "singlet", "starts_relaxed": {"by the learned potential": 16, "by DFT, until clearly higher": 1}, "in_PBE0-D3(BJ)": {"bonds_to_the_centre": [{"ligand": "H", "count": 1, "distances_Å": {"In–H": 1.738}, "bond_order": 0.9, "relaxed_force_constant_N_per_m": 178, "ligand's_intrinsic_charge_e": -0.2}, {"ligand": "Me", "count": 2, "distances_Å": {"In–C": 2.158}, "bond_order": 0.87, "relaxed_force_constant_N_per_m": 190, "ligand's_intrinsic_charge_e": -0.33}], "angles_degrees": {"C–In–C": [120], "C–In–H": [119, 121]}, "centre's_charge_e": {"intrinsic": 0.86, "Bader": 1.19}, "dipole_moment_D": 0.58, "highest_filled_level_eV": -7.2, "orbital_gap_eV": 5.99, "zero_point_energy_kJ_per_mol": 199.5, "entropy_at_298_K_J_per_mol_K": 337, "strongest_harmonic_infrared_bands_[cm⁻¹,km/mol]": [[330, 43], [450, 137], [707, 136], [740, 63], [1764, 290]], "atoms_Å": "In 0.000 0.000 0.000; H -0.787 -0.810 -1.321; C -1.087 1.377 1.258; H -1.017 1.059 2.300; H -0.637 2.370 1.189; H -2.137 1.447 0.980; C 2.093 -0.374 0.373; H 2.431 0.105 1.291; H 2.689 0.008 -0.460; H 2.279 -1.447 0.442"}}, {"species": "CO2", "name": "carbon dioxide", "formula": "CO2", "smiles": "O=C=O", "spin": "singlet"}], "run_times": ["search over shapes, conformers and spins, with the learned potential OrbMol-v2, 3 runs (3 to 13 atoms): 7 to 41 s each on 4 vCPUs (AMD EPYC).", "PBE0-D3(BJ) relaxations and vibrations, in the DFT code (13 atoms): 132 s on 8 vCPUs (AMD EPYC).", "single points in four functionals, with PBE0's charges and bond orders, in the DFT code, 2 runs (13 atoms): 69 to 109 s each on 8 vCPUs (AMD EPYC).", "PBE0-D3(BJ) relaxations and vibrations, in the DFT code, 2 runs (3 to 10 atoms): 24 to 87 s each on 4 vCPUs (AMD EPYC).", "single points in four functionals, with PBE0's charges and bond orders, in the DFT code, 2 runs (3 to 10 atoms): 18 to 69 s each on 4 vCPUs (AMD EPYC).", "PBE0 single points without and with spin–orbit coupling, in the DFT code, 4 runs (3 to 13 atoms): 4 to 15 s each on 4 vCPUs (AMD EPYC).", "CCSD(T) in a triple-zeta basis, and MP2 in a quadruple-zeta one, in the DFT code, 2 runs (13 atoms): 67 to 83 s each on 16 vCPUs (AMD EPYC).", "CCSD(T) in a triple-zeta basis, and MP2 in a quadruple-zeta one, in the DFT code (10 atoms): 32 s on 8 vCPUs (AMD EPYC).", "CCSD(T) in a triple-zeta basis, and MP2 in a quadruple-zeta one, in the DFT code (3 atoms): 6 s on 4 vCPUs (AMD EPYC).", "search for the saddle point, with the learned potential OrbMol-v2 (13 atoms): 171 s on 4 vCPUs (AMD EPYC).", "PBE0-D3(BJ) saddle search and vibrations, in the DFT code (13 atoms): 71 s on 8 vCPUs (AMD EPYC)."]}